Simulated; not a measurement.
{"formula": "CaYPd", "space_group": "I4mm", "property": "electric field gradients and quadrupole couplings", "method": {"name": "r²SCAN", "program": "our DFT code", "known_error": "In our tests on 74 crystals, 83 quadrupole couplings of various elements lay typically 10% from the measured ones, and within 25% four times in five, though small ones can be far off."}, "notes": ["The gradients are for atoms at rest. Vzz is the tensor's principal value of largest size. A coupling is the size of eQVzz/h, for the isotope's tabulated quadrupole moment Q (Stone, IAEA, INDC(NDS)-0833, 2021).", "The gradient at Pd is what is left of large parts that cancel. In our repeats of gradients over 0.3 × 10²¹ V/m² that passed our other checks, our DFT code's and VASP's sizes differed by over a quarter at 3 of 36 sites of Pd and 12 of 55 of Pt."], "caution": "Some of these results are doubtful; see the notes after them.", "values": {"sites": {"Ca": {"Vzz_1e21_V_per_m2": -1.17, "asymmetry": 0.0, "Vzz_axis": "along c (towards a neighbouring Y)", "isotope": "43Ca", "quadrupole_coupling_size_MHz": 1.15, "highest_NQR_line_MHz": 0.247}, "Y": {"Vzz_1e21_V_per_m2": 2.61, "asymmetry": 0.0}, "Pd": {"Vzz_1e21_V_per_m2": 0.48, "asymmetry": 0.0, "isotope": "105Pd", "quadrupole_coupling_size_MHz": 7.58, "highest_NQR_line_MHz": 2.28}}}, "structure": {"cell": {"a": 3.544, "c": 13.059}, "sites": [["Ca", "2a", 0, 0, 0], ["Y", "2a", 0, 0, 0.2604], ["Pd", "2a", 0, 0, 0.6461]], "relaxed_in": "r²SCAN", "starting_structure": "a calculated one from the Alexandria database"}, "ground_state": {"method": "r²SCAN", "program": "our DFT code", "energy_above_hull_meV_per_atom": 100, "magnetic_order": "none"}, "notes_on_the_results": {"notes": ["At Y and Pd, a coarser mesh of k-points may change the gradient by up to a quarter, or by 0.04 × 10²¹ V/m² where it is small."]}, "run_times": {"this_property": ["Our DFT code, r²SCAN single point with electric field gradients (3 atoms, 12,500 k-points): 23 s on 16 vCPUs (Intel Xeon).", "Our DFT code, r²SCAN single point with electric field gradients (3 atoms, 6,561 k-points): 55 s on 4 vCPUs (Intel Xeon).", "Together these used 9.8 vCPU-minutes."]}}